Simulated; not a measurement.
{"formula": "Ba8IrO2", "space_group": "C2/m", "property": "magnetic ground state among collinear orders", "method": {"name": "r²SCAN+rVV10", "program": "dft", "known_error": "On metals with no moment on V to Ni or in an f shell in our tests, it told rightly whether a magnet has a net moment or is an antiferromagnet in 4 of 7, gave moments to 7 of 18 that have no magnetic order, and made weak magnets' moments several times too large. Its competing phases and elements may have used one too. Put on one zero, their energies agreed within 0.13 meV per atom in nine of ten, but about one magnetic run in fifty ended in another state."}, "notes": ["The moments are spins alone, and a site's is that within a sphere whose radius is about 0.4 of its atom's shortest bond.", "The values with spin–orbit coupling rest on a further run, with no atom moved and the spins started along c. All the others leave it out.", "No start had opposed spins.", "The polarisation is averaged over about 0.1 eV.", "r²SCAN+rVV10 can give a metal moments that are too large, or that the real one lacks, and can choose the wrong order."], "caution": "Some of these results are doubtful; see the notes after them.", "structure": {"cell": {"a": 14.256, "b": 10.226, "c": 7.285, "beta": 90.82}, "sites": [["Ba", "4i", 0.1667, 0, 0.2915], ["Ba", "4i", 0.3608, 0, 0.7252], ["Ba", "8j", 0.1074, 0.1903, 0.7742], ["Ir", "2a", 0, 0, 0], ["O", "4i", 0.1978, 0, 0.6366]], "relaxed_in": "r²SCAN+rVV10", "starting_structure": "a calculated one from the Alexandria database"}, "values": {"magnetic_order": "ferromagnetic", "kind_of_order_is_decided_in_this_method": false, "net_moment_μB_per_formula_unit": 0.71, "magnetisation_T": 0.016, "site_moments_μB": {"Ir": 0.03}, "spin_polarisation_at_fermi_level_percent": 6, "with_spin_orbit": {"net_spin_moment_μB_per_formula_unit": 0.61}, "without_it_on_the_same_k_points": {"net_spin_moment_μB_per_formula_unit": 0.58}, "list_of_orders": [{"order": "parallel spins", "energy_meV_per_magnetic_atom": 0}, {"order": "no moments", "energy_meV_per_magnetic_atom": 199}]}, "ground_state": {"method": "r²SCAN+rVV10", "program": "dft", "energy_above_hull_meV_per_atom": 54}, "notes_on_the_results": {"notes": ["By their coarse meshes of k-points, the list's energies can be several meV off.", "This is the lowest state found from two collinear starts. The list's distances and energies, per Ir, are from rougher runs with fewer k-points, on the structure to which parallel spins first relaxed. With the two compared states relaxed and with the full k-points, the best other state lies 180 meV per Ir higher. Most of the moment lies outside the spheres of the atoms that count as magnetic, so these energies aren't couplings between those atoms' spins."]}}